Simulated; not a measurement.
{"property": "formation energy and charge levels of a defect in a 2D semiconductor or insulator", "host": "monolayer WSe₂ (2H)", "formula": "WSe2", "defect": "S on a site of Se beside a vacancy on a site of Se in the same plane of atoms", "symbol": "S_Se–v_Se", "series": ["Atoms on a site of Se, beside a vacancy on a site of Se in the same plane of atoms, in monolayer WSe₂, with what is put in changing", "Monolayers with S on the site of an anion beside a vacancy on the site of an anion in the same plane of atoms, with the host changing"], "method": "Plane-wave PAW DFT in our DFT code, on a free-standing monolayer that repeats only in its plane, with no symmetry and no vibrations. r²SCAN+rVV10 made 60 rough relaxations in a cell of 48 sites at one k-point, from different sites, remade bonds, random moves and net spins, and from the lowest neutral shapes among 120 relaxations in the learned potential PET-MAD and in another. r²SCAN+rVV10 relaxed the lowest few at each charge in the main cell of 108 sites at Γ, and HSE06, which has no dispersion here, relaxed the lowest few of those, and each charge's shape at the next. r²SCAN+rVV10 also tried HSE06's lowest. rev-vdW-DF2 relaxed only r²SCAN+rVV10's lowest, or failing that HSE06's. Each of these three functionals has its own lattice, which is held. Forces were brought under 0.025 eV/Å. The charges from −2 to +2 were tried. The screened hybrid is a single point on HSE06's structure. It is r²SCAN with a share of exact exchange that follows the sheet's calculated screening, from 6% at short range to 100% at long range. Spin–orbit coupling is only in the values that name it, which are single points with any moment along the normal. Each listed charge's lowest state in the main cell was tested by our DFT code's search for lower electronic states. A charged cell is corrected to a lone defect by our own form of the dielectric-slab correction (after Komsa and others, Phys. Rev. X 4, 031044), with r²SCAN+rVV10's static polarisabilities and the far atoms' potentials.", "lab_check_and_known_error": "This kind missed its lab check for levels, sites and ionisation energies, and passed it for the type of doping. The levels were measured by tunnelling in Mo and W dichalcogenides on substrates, while these sheets are free, and are themselves uncertain by 0.1 to 0.35 eV. With spin–orbit shifts added, HSE06's one-electron levels missed 21 measured depths by 0.30 eV on average (14% of the gap, against a mark of 10%), mostly by being shallower, and ordered 87% of clearly different pairs rightly. Its charge transition levels missed 12 by 0.29 eV (15%), the screened hybrid's by 0.27 (14%), and both ordered only 55% rightly. HSE06 had the measured type of doping in 24 of 26 cases, and the site, shape or spin in 10 of 14, some of them measured on thicker crystals, and two hosts' ionisation energies missed by 3% on average. Before doubtful measurements were set aside those were 25 of 29, 10 of 15 and, for three hosts, 6%. No formation energy was checked against a measurement. In r²SCAN+rVV10, and mostly in Mo and W dichalcogenides, a cell about twice as large moved formation energies and levels by 0.02 eV on average (under 1% of the mean energy or gap), though a shallow carrier's can move by 0.2. In that functional VASP repeated 49 formation energies to 0.02 eV on average (0.7% of their mean size), and 99 levels to under 0.01 eV (0.3% of the gap). In 59 cases from across this kind, a search with three times the starts found an HSE06 state that was over 0.1 eV lower (4% of a typical gap) at 10 of 195 charges, by up to 0.85 eV, though at none in a Mo or W dichalcogenide.", "definitions": "A defect counts as named while its guests stay near their sites and no other atom leaves its own by most of a bond. Other defects of the same atoms, such as swaps, weren't searched in full. Charge transition levels are thermodynamic, between the lowest shapes and spins found at each charge, and include the weakly screened energy of charging a sheet in vacuum. Of the band gaps, only the screened hybrid's and G₀W₀'s have that energy too, so a level just beyond another method's edge (a negative depth) can be inside a free sheet's gap. The screened hybrid's depths can be a few tenths of an eV too large, as its gap is mostly wider than G₀W₀'s and lacks spin–orbit coupling. A substrate or a dielectric would narrow the gap, and make donors and acceptors shallower. A carrier spreads over the cell if its mean weight on the outer half of the atoms is over 60% of that on all. A charge that is only such a carrier isn't counted, and a method that doesn't hold a charge has no value for its levels. A defect that is positive at mid-gap acts as a donor, and one that is negative as an acceptor, while a neutral one may still be a deep trap. There two charges are given where a level lies within 0.1 eV, and a neutral defect's spread carrier counts as given up. The screening length is 2π times the in-plane polarisability. One-electron levels are Kohn–Sham eigenvalues above that method's valence band, aligned by the far atoms with no charge correction. They're among the ten bands on either side of the last filled one, less those that spread over the cell. Without spin or spin–orbit coupling each holds two electrons. HSE06's solid reservoirs have r²SCAN+rVV10's cells, which are scaled to its own minimum unless they hold layers, chains or molecules. In a limit that is rich in one of the host's elements, the monolayer sets the other's, and no further compound is considered. A method in which the monolayer is unstable against its elements has no such limits. Heights count from the bent sheet, and nearest atoms are in Å from the defect's middle, with z along the normal. Moments are Hirshfeld's. A small v is a vacancy.", "notes": ["At the charge +2, r²SCAN+rVV10 didn't hold a further hole at the defect.", "At the charge +1, r²SCAN+rVV10 didn't hold a further hole at the defect.", "In r²SCAN+rVV10 the level to the charge -2 lies well inside the conduction band, and isn't listed."], "host_values": {"lattice_constants_Å": {"HSE06": [3.287], "r²SCAN+rVV10": [3.299], "rev-vdW-DF2": [3.304]}, "bonds_in_HSE06_Å": {"W–Se": [2.52]}, "band_gap_eV": {"HSE06": 2.08, "screened hybrid": 2.58, "r²SCAN+rVV10": 1.7, "rev-vdW-DF2": 1.6, "r²SCAN+rVV10 with spin–orbit coupling": 1.41, "G₀W₀ from r²SCAN, on HSE06's structure": 2.35}, "valence_band_from_the_vacuum_eV": {"HSE06": -5.47, "screened hybrid": -5.77, "r²SCAN+rVV10": -5.34, "rev-vdW-DF2": -5.31, "r²SCAN+rVV10 with spin–orbit coupling": -5.09}, "static_screening_length_in_r²SCAN+rVV10_Å": 44.1, "formation_energy_eV_per_formula_unit": {"HSE06": -1.94, "r²SCAN+rVV10": -1.62, "rev-vdW-DF2": -1.48}}, "formation_energy_when_neutral_eV": {"from α-S and solid Se (P3_121)": {"HSE06": 2.53, "r²SCAN+rVV10": 2.45, "rev-vdW-DF2": 2.19}, "on the two limits": "They are lower bounds, since a guest's own compounds with the host's elements may form first, which can raise them by several eV.", "W-rich, with S from α-S": {"HSE06": 0.59, "r²SCAN+rVV10": 0.83, "rev-vdW-DF2": 0.71}, "Se-rich, with S from α-S": {"HSE06": 2.53, "r²SCAN+rVV10": 2.45, "rev-vdW-DF2": 2.19}}, "energy_to_part_it_into_its_two_neutral_defects_eV": {"HSE06": -0.01, "r²SCAN+rVV10": -0.01, "rev-vdW-DF2": -0.01}, "charge_with_the_Fermi_level_at_mid_gap": {"HSE06": "0", "screened hybrid": "0", "r²SCAN+rVV10": "0", "rev-vdW-DF2": "0"}, "charges_stable_within_the_gap": {"HSE06": [0, -1], "screened hybrid": [0, -1]}, "charge_transition_levels": [{"transition": "(0/-1)", "from_the_vacuum_eV": {"HSE06": -3.78, "screened hybrid": -3.82, "r²SCAN+rVV10": -3.83, "rev-vdW-DF2": -3.83, "r²SCAN+rVV10 with spin–orbit coupling": -3.82}, "above_the_valence_band_eV": {"HSE06": 1.69, "screened hybrid": 1.95, "r²SCAN+rVV10": 1.51, "rev-vdW-DF2": 1.48, "r²SCAN+rVV10 with spin–orbit coupling": 1.27}, "below_the_conduction_band_eV": {"HSE06": 0.39, "screened hybrid": 0.63, "r²SCAN+rVV10": 0.19, "rev-vdW-DF2": 0.12, "r²SCAN+rVV10 with spin–orbit coupling": 0.14}}], "agreement_of_the_methods": "HSE06, r²SCAN+rVV10 and rev-vdW-DF2 agree on the sign of the formation energy from the elements, and span 0.34 eV, or 13% of the largest. HSE06, screened hybrid, r²SCAN+rVV10 and rev-vdW-DF2 agree on its charge at mid-gap. From the vacuum, the 4 functionals' (0/-1) levels span 0.05 eV, or 2% of HSE06's gap.", "states": [{"charge": 0, "method": "HSE06", "net_spin_μB": 0, "structure": "One S lies 0.20 Å inwards and 0.11 Å sideways from a site of Se, with 3 W at 2.38, 2.40 and 2.42 Å. A site of Se is empty, and around it W–W is 3.05, 3.07 and 3.09 Å, against 3.29 Å in the perfect sheet. The two sites are 3.29 Å apart, in one plane of atoms.", "Bader_charges_e": ["S -0.81"], "one_electron_levels_in_the_gap_eV": {"HSE06": ["1.70: empty, 69% on W, 29% on Se", "1.75: empty, 69% on W, 30% on Se"], "r²SCAN+rVV10 with spin–orbit coupling": ["1.00 (×2): empty", "1.19 (×2): empty"]}, "nearest_atoms": ["S 0.79 -1.38 1.38", "W 2.44 -0.51 -0.11", "W -0.77 -0.41 -0.17", "W 0.84 -3.32 -0.07", "W -2.32 2.26 -0.14", "W 0.73 2.26 -0.15", "Se -2.34 -1.36 1.56", "Se 2.34 1.35 1.57", "Se -3.95 1.38 1.58", "Se 0.79 4.11 1.58", "Se -2.37 4.12 1.58", "Se 0.82 -1.47 -1.81", "Se 4.07 -1.44 1.60", "Se 2.46 -4.26 1.62", "Se -0.78 -4.26 1.63", "Se -0.80 1.38 -1.91"]}, {"charge": -1, "method": "HSE06", "net_spin_μB": 1, "structure": "One S lies 0.19 Å inwards and 0.08 Å sideways from a site of Se, with 3 W at 2.38, 2.40 and 2.42 Å. A site of Se is empty, and around it W–W is 2.97, 3.09 and 3.23 Å, against 3.29 Å in the perfect sheet. The two sites are 3.29 Å apart, in one plane of atoms.", "largest_moments_μB": ["W 0.54", "W 0.33", "W -0.06"], "Bader_charges_e": ["S -0.81"], "one_electron_levels_in_the_gap_eV": {"HSE06": ["1.00: up, filled, 69% on W, 28% on Se", "2.03: down, empty, 66% on W, 32% on Se"], "r²SCAN+rVV10 with spin–orbit coupling": ["0.82: filled", "1.32: empty"]}, "charge_correction_eV": 0.76, "nearest_atoms": ["S 0.80 -1.39 1.37", "W 2.43 -0.52 -0.11", "W -0.73 -0.47 -0.22", "W 0.84 -3.32 -0.09", "W 0.67 2.29 -0.13", "W -2.30 2.35 -0.16", "Se 2.31 1.36 1.56", "Se -2.32 -1.35 1.54", "Se -3.93 1.42 1.55", "Se 0.76 4.14 1.58", "Se -2.38 4.16 1.59", "Se 4.06 -1.44 1.60", "Se 0.86 -1.49 -1.84", "Se -0.78 -4.25 1.61", "Se 2.46 -4.26 1.61", "Se -0.81 1.37 -1.92"]}], "run_times": ["r²SCAN+rVV10 single point in our DFT code (48 atoms): 18 s on 4 vCPUs (AMD EPYC).", "r²SCAN+rVV10 rough relaxations of the search, up to eight in turn, in our DFT code, 15 runs (47 atoms): 40 to 1,227 s each on 4 vCPUs (AMD EPYC 9755).", "relaxations with a learned potential, and not DFT (47 atoms): 2 s on one shared H100.", "relaxations with the learned potential PET-MAD, and not DFT (47 atoms): 108 s on 16 vCPUs (AMD EPYC).", "r²SCAN+rVV10 single point in our DFT code, 4 runs (107 to 108 atoms): 36 to 178 s each on 16 vCPUs (AMD EPYC, AMD EPYC 9755, Intel Xeon 6975P-C).", "r²SCAN+rVV10 relaxation in our DFT code, 7 runs (107 atoms): 112 to 439 s each on 16 vCPUs (AMD EPYC 9755, Intel Xeon 6975P-C).", "HSE06 single point in our DFT code (108 atoms): 14 s on one H200.", "HSE06 relaxation in our DFT code, 2 runs (107 atoms): 16 to 21 s each on one H100.", "HSE06 search for a lower electronic state in our DFT code, 2 runs (107 atoms): 46 to 53 s each on one H100.", "r²SCAN+rVV10 search for a lower electronic state in our DFT code, 2 runs (107 atoms): 438 to 614 s each on 16 vCPUs (AMD EPYC 9755, Intel Xeon 6975P-C).", "screened hybrid single point in our DFT code (108 atoms): 24 s on one H100.", "screened hybrid single point with a search for a lower electronic state in our DFT code, 2 runs (107 atoms): 42 to 115 s each on one H100.", "rev-vdW-DF2 single point in our DFT code (108 atoms): 27 s on 16 vCPUs (AMD EPYC).", "rev-vdW-DF2 relaxation with a search for a lower electronic state in our DFT code, 2 runs (107 atoms): 97 to 324 s each on 16 vCPUs (AMD EPYC 9755).", "r²SCAN+rVV10 spin–orbit single point in our DFT code (108 atoms): 14 s on one H100.", "r²SCAN+rVV10 spin–orbit single point with a search for a lower electronic state in our DFT code, 2 runs (107 atoms): 20 to 45 s each on one H100."]}